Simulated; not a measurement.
{"fragment": "cyclo[CH2CH2CH2CH2CH2CH]", "formula": "C6H11", "face": "Mo₃Si(110)", "about": "Part of a network of reactions for the thermal atomic layer deposition of Mo3Si on itself. The slab was cut from the crystal at rev-vdW-DF2's lattice (a = 4.891 Å), and is 6.7 Å thick, with its lowest 44% of atoms held and Si outermost. In rev-vdW-DF2 it had the lowest surface energy of 15 endings of 5 low-index faces that aren't polar, each in its smallest cell, at chemical potentials midway between those of the film's equilibria with its two neighbouring solids. In rev-vdW-DF2's tests of this slab with Cl, CO and an adatom, a finer k-mesh than the energies' moved an energy of adsorption by up to 0.008 eV (0.5%), a wider cell (where the site was the same) by 0.005 eV (0.3%), and more held layers by 0.05 eV (3.1%), where the percentages are of those energies' mean size.", "method": "Plane-wave PAW DFT. rev-vdW-DF2 made the structures and vibrations, from starts that learned potentials proposed, and r²SCAN+rVV10, optB88-vdW and RPBE are single points on those structures. optB88-vdW is close kin to rev-vdW-DF2, so their agreement shows little, and RPBE has no dispersion, so it binds large fragments too weakly. A star marks what is adsorbed. Each fragment is alone in its cell on a clean face, where a film that grows is crowded and rough. Energies are electronic, with no zero-point energy unless they say so. The slab is Mo48Si24, with its lowest 32 atoms held, in a cell of 1.35 nm² by 25 Å, with a dipole correction. Its k-mesh is 2×2 shifted for structures and 3×3 shifted for energies, which are extrapolated from a Gaussian smearing of 0.2 eV. Each energy had a search for lower electronic states. rev-vdW-DF2's also tested for a magnet, and the other methods have spin only where it found one. Free molecules and solids were relaxed in rev-vdW-DF2 too, in cells and meshes of their own, and each method has one cutoff for them and the slab. Atoms count as bonded within 1.22 times the sum of their covalent radii plus 0.1 Å, and hollows of different stacking aren't told apart. Wavenumbers are with the slab held still, so by the reduced mass the stretch of a bond to one of its atoms is too low, by up to about half where that atom is much the lighter.", "search": "The learned potential PET-MAD relaxed 112 starts, which were made by docking it at random sites. It then tried 96 changes to the lowest. Another learned potential relaxed 144 more starts. DFT relaxed 5 of the proposed structures.", "known_errors": ["Against 9 binding energies of H, O and small molecules on Ru, Rh and Ir, derived from measurements, the mean absolute error was 0.33 eV (29% of the mean size) in rev-vdW-DF2, 0.49 (43%) in r²SCAN+rVV10, 0.33 (29%) in optB88-vdW and 0.29 (25%) in RPBE. In rev-vdW-DF2, all of them were too strong. RPBE's error is mostly that of NH₃ and two alkanes, which it binds too weakly or not at all. In rev-vdW-DF2, 7 differences between them of over 0.2 eV (0.61 on average) were 25% off, and 100% had the right sign. So rev-vdW-DF2 missed our pass mark (0.2 eV and 25%, with differences under 50% off and 85% right in sign). Trends between faces are barely tested. No measured case had a halogen, a precursor or a large ligand, or was on Mo or a compound.", "A random 75 early fragments were searched again, about three times as hard and from another seed. In rev-vdW-DF2 that found a state over 0.1 eV lower (3% of a mean formation energy) in 6 of them, by at most 0.8 eV. The larger ones among them had had about 50 to 65 starts on PET-MAD, where later ones have 112."], "first_starts_that_became_something_else_on_PET-MAD": {"cyclo[CH2CH2CH2CH2CHCH]* + H*": 1}, "formation_energy_eV": {"reaction": "6 CH4(g) → cyclo[CH2CH2CH2CH2CH2CH]* + 6.5 H2(g)", "rev-vdW-DF2": 3.58, "r²SCAN+rVV10": 4.12, "optB88-vdW": 3.53, "RPBE": 5.55, "range": "2.02 eV, 48% of their mean size (0.59 eV without RPBE)", "signs": "agree"}, "in_rev-vdW-DF2": {"bonded": "C to 1 Si", "bonds_to_the_slab_Å": {"C1–Si(s)": [1.96]}, "own_bonds_Å": {"C1–C3": 1.54, "C3–C6": 1.53, "C6–C9": 1.53, "C9–C12": 1.53, "C1–C15": 1.53, "C12–C15": 1.52}, "bader_charge_e": -0.59, "bader_charges_e": {"C1": -0.57, "C3": 0.04, "C6": 0.04, "C9": 0.04, "C12": 0.04, "C15": 0.04}, "work_function_eV": {"clean": 4.7, "with_it": 4.28}, "largest_move_of_a_slab_atom_Å": 0.18, "poses_and_their_eV_above_it_on_the_structures_mesh": [["C to 1 Si", 0.0], ["C to 1 Si", 0.06], ["C to 1 Si", 0.12]], "structure_Å": "C1 0.00 0.00 2.05; H2 -1.05 -0.34 2.03; C3 0.12 1.28 2.88; H4 -0.30 1.09 3.89; H5 -0.50 2.09 2.45; C6 1.57 1.75 3.01; H7 1.63 2.63 3.67; H8 1.92 2.10 2.01; C9 2.51 0.65 3.50; H10 3.55 0.99 3.45; H11 2.30 0.44 4.57; C12 2.34 -0.66 2.72; H13 2.98 -1.45 3.13; H14 2.73 -0.49 1.68; C15 0.88 -1.10 2.64; H16 0.80 -2.03 2.05; H17 0.52 -1.34 3.66; Si(s) 0.36 0.32 0.15"}, "run_times": ["a search for a fragment's poses with the learned potential PET-MAD (89 atoms): 555 s on 16 vCPUs (AMD EPYC).", "relaxations with a learned potential, and not DFT (89 atoms): 17 s on one shared H100.", "rev-vdW-DF2 relaxation of a slab, 6 runs (72 to 89 atoms): 31 to 418 s each on 16 vCPUs (AMD EPYC, Intel Xeon).", "rev-vdW-DF2 single point on a slab, with a search for lower electronic states, 3 runs (72 to 89 atoms): 15 to 339 s each on 16 vCPUs (AMD EPYC).", "r²SCAN+rVV10 single point on a slab, with a search for lower electronic states, 2 runs (72 to 89 atoms): 108 to 601 s each on 16 vCPUs (AMD EPYC, Intel Xeon).", "optB88-vdW single point on a slab, with a search for lower electronic states, 2 runs (72 to 89 atoms): 43 to 44 s each on 16 vCPUs (AMD EPYC).", "RPBE single point on a slab, with a search for lower electronic states, 2 runs (72 to 89 atoms): 35 to 37 s each on 16 vCPUs (AMD EPYC).", "rev-vdW-DF2 force constants of an adsorbate by finite differences in the DFT code, 3 runs (89 atoms): 413 to 2,336 s each on 16 vCPUs (AMD EPYC, Intel Xeon)."]}